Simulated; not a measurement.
{"formula": "MnRh", "space_group": "Pm-3m", "property": "magnetic moments under pressure", "method": {"name": "r²SCAN, from cells of slightly less and more volume with the shape and atoms relaxed, at 0 K", "program": "dft", "known_error": "In our tests of r²SCAN on three strongly magnetic metals, the net moment's fall with pressure was within 12% of the measured one in two of them, but three times too small in YFe₂, and in 29 crystals whose d ln m/d ln V was 1 or more, another meta-GGA found no magnetic order in half, and typically differed by a factor of two in the rest."}, "notes": ["r²SCAN can give V, Cr or Mn moments that are too large, or that the real metal lacks, and may then make it far too soft. In one test, on ten metals in which a third or more of the atoms were of those elements and had at least 1 μB, three bulk moduli were 24 to 43% below the measured ones, and the rest within 18%.", "The remaining notes are on the crystal's structure and ground state.", "r²SCAN can give a metal moments that are too large, or that the real one lacks, and can choose the wrong order.", "r²SCAN's large moments on Mn made several metals' volumes over 5% too large in our tests."], "caution": "The crystal's structure or ground state is in some doubt; see the notes after the results.", "values": {"log_moment_slope_with_log_volume": 0.5, "hydrostatic_bulk_modulus_GPa": 174}, "structure": {"cell": {"a": 3.034}, "sites": [["Mn", "1a", 0, 0, 0], ["Rh", "1b", 0.5, 0.5, 0.5]], "relaxed_in": "r²SCAN", "starting_structure": "a measured one from the Crystallography Open Database"}, "ground_state": {"method": "r²SCAN", "program": "dft", "energy_above_hull_meV_per_atom": 0, "magnetic_order": "antiferromagnetic", "kind_of_order_is_decided_in_this_method": false}, "notes_on_the_results": {"notes": ["With 2% less and more volume (steps of 0.02 in ln V), and the shape and atoms relaxed, in the same magnetic order, the pressure changes by +3.66 and −3.31 GPa, which is a bulk modulus of 174 GPa.", "The integral of the spin density's size, which is 2.17 μB per atom, changes by −1.02% when squeezed and by +0.99% when stretched, so d ln m/d ln V is 0.50.", "The remaining notes are on the crystal's structure and ground state.", "The magnetic order is undecided, since the lowest states are too close to rank with confidence."]}, "run_times": {"this_property": ["r²SCAN relaxation in a fixed cell, 5 runs (8 atoms, 864 k-points, spin-polarised): from 13 s to 25 s (both of those: 1 step) on 16 vCPUs, summing to 1.7 min."]}}